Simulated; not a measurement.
{"formula": "Cu2Mg(PO4)2", "space_group": "P1", "property": "surface energy and band edges", "of": {"face": "(0 0 1)", "terminations": ["O, with O at 0.15 Å and Mg at 0.34 Å beneath it as cut", "O, with O at 0.14 Å and Cu at 0.29 Å beneath it as cut"]}, "method": {"name": "r²SCAN on a slab", "program": "dft"}, "notes": ["The cut breaks 4.2 Cu–O (1.99 Å) and 4.2 Mg–O (2.00 Å) bonds per nm², for the two new faces together.", "The slab's two sides differ, so its energy and stress are their means, and any pair of numbers is in the order of the terminations.", "The slab is bare and stoichiometric. A learned potential (PET-OMat) chose its cut.", "The remaining notes are on the crystal's structure and ground state.", "r²SCAN can choose the wrong magnetic order, or give one to a crystal that really has none."], "caution": "Some of these results are doubtful; see the notes after them.", "structure": {"cell": {"a": 4.838, "b": 5.284, "c": 6.295, "alpha": 71.94, "beta": 87.13, "gamma": 68.82}, "sites": [["Cu", "1a", 0, 0, 0], ["Cu", "1a", 0.2766, 0.2213, 0.3136], ["Mg", "1a", 0.5619, 0.4709, 0.6246], ["P", "1a", 0.6386, 0.5678, 0.0946], ["P", "1a", 0.9191, 0.8675, 0.5409], ["O", "1a", 0.0443, -0.0048, 0.3145], ["O", "1a", 0.1273, 0.5664, 0.6561], ["O", "1a", 0.429, 0.8691, 0.9736], ["O", "1a", 0.5128, 0.4417, 0.3176], ["O", "1a", 0.6097, 0.8648, 0.4896], ["O", "1a", 0.6656, 0.3703, 0.9507], ["O", "1a", 0.8892, 0.0694, 0.6819], ["O", "1a", 0.9461, 0.5703, 0.1473]], "relaxed_in": "r²SCAN", "starting_structure": "a calculated one from the Materials Project", "slab": {"atoms": 78, "thickness_A": 17.9, "surface_cell": {"a": 5.73, "b": 8.35, "gamma": 84.6}}}, "values": {"mean_surface_energy_J_per_m2": null, "ionisation_energy_eV": null, "electron_affinity_eV": null}, "ground_state": {"method": "r²SCAN", "program": "dft", "energy_above_hull_meV_per_atom": 4, "magnetic_order": "antiferromagnetic"}, "notes_on_the_results": {"notes": ["As cut, the slab has an electric field inside, from a polar cut or from charge that passes between its sides, and it wasn't relaxed. Another termination of this face needn't have one. Such a field tilts a slab's levels, and makes its energy depend on its thickness. So its figures are unreliable, and none is given as a value.", "The remaining notes are on the crystal's structure and ground state.", "Learned potentials relaxed some other structures of this formula and put them higher, and DFT didn't calculate them, so one may still be lower.", "Without a U, the gap in r²SCAN of a compound with moments on an open d shell can be several times too narrow."], "on_the_method": {"known_error": "None applies, since it gives no value."}}, "run_times": {"this_property": ["The learned potential PET-OMat, first guess at the structure, which DFT may not use (26 atoms): 12 s on 4 vCPUs (AMD EPYC).", "The learned potential PET-OMat, screening and relaxations of candidate slabs, 5 runs: from 2.0 min (at most 96 atoms, 1 face) to 7.3 min (at most 96 atoms, 9 faces) on 16 vCPUs, summing to 21 min.", "r²SCAN single point, 27 runs (spin-polarised): from 19 s (26 atoms, 54 k-points) to 44 min (130 atoms, 49 k-points, cell with vacuum) on 16 vCPUs, summing to 3.8 h.", "r²SCAN relaxation in a fixed cell, 8 runs (spin-polarised, cell with vacuum): from 96 s (78 atoms, 6 k-points, 6 steps) to 16 min (130 atoms, 24 k-points, 4 steps) on 16 vCPUs, summing to 54 min.", "r²SCAN single point with band energies, 4 runs (spin-polarised): from 24 s (26 atoms, 30 k-points, bands at 1 k-point) to 35 min (130 atoms, 49 k-points, bands at 20 k-points, cell with vacuum) on 16 vCPUs (Intel Xeon), summing to 63 min.", "HSE06 single point with band energies (26 atoms, 30 k-points, bands at 7 k-points, spin-polarised): 1.8 min on 16 vCPUs (Intel Xeon).", "HSE06 single point, 3 runs (78 atoms, spin-polarised, cell with vacuum): from 5.5 min (6 k-points) to 23 min (9 k-points) on 16 vCPUs, summing to 37 min.", "Together these used 107 vCPU-hours.", "These runs were for 5 cuts of its faces together."]}}